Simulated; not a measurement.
{"material": "amorphous Nb₀.₈Ti₀.₂O₂.₄ on Si", "family": "amorphous insulators on silicon, germanium and other cubic channels", "design": {"channel": "Si", "host": "Nb", "guest": "Ti", "share": 0.2, "nitrogen": 0}, "what": "one periodic stack of amorphous Nb₀.₈Ti₀.₂O₂.₄ and Si(001), with two interfaces", "formula": "Nb28Ti7O100Si88", "method": "A stack is periodic, with two abrupt interfaces on Si(001), and has no native oxide, interlayer, hydrogen or fixed charge. The insulator has just enough extra anions to take the electrons of the faces' cut bonds. The insulator was melted and quenched between the faces by the learned potential PET-MAD, with every mass set to 25 u, under restraints that keep the channel whole, its back bonds free of anions, the anions apart and the film unpolarised. Then r²SCAN relaxed it for up to about eight steps at one k-point, with the channel's inner planes held, and lined up the two sides by the potentials at their atoms. The insulator's edges are medians over 6 cells of the glass alone, which PET-MAD quenched and r²SCAN relaxed. They are from PBE0 with 1/ε∞ of exact exchange, in one snapshot of PET-MAD's zero-point and 300 K vibrations. The channel's edges are HSE06's at r²SCAN's lattice, with the valence edge raised as spin–orbit coupling raises r²SCAN's. The code is our DFT code, but for the channel's lattice and spin–orbit shift and the glass's ε∞, which are VASP's.", "check_against_measurements": {"summary": "This method failed its check, against internal photoemission from one group on 12 channels and photoemission from seven groups on silicon. Between channels, a change in the insulator's conduction edge over the channel's valence edge was 0.68 eV off (root mean square), where 0.5 was allowed and predicting no change gives 0.70. A change of insulator was 0.69 eV off for electrons, against 0.64, and 0.87 for holes, against 0.92. Without silica, both were about twice as far off as predicting no change. Against internal photoemission, the conduction edges of insulators other than silica lay 0.5 eV too low on silicon, on average, and 0.5 eV too high on germanium. Barriers for holes were 0.7 eV too high on average, and Al₂O₃'s and HfO₂'s on silicon 0.9 to 2.3 eV too high. Nine of the alloy channels weren't compared, SiGe among them. The channel's gap, which the barrier for electrons subtracts, is unchecked, as are the density, the permittivity and the bonds.", "properties": {}}, "caveats": ["The potential feels no long-range field, and it sets where the ions near the interface end up, and so the interface's dipole. Melting eight pairs again in r²SCAN moved their mean barriers by up to 0.7 eV, and the standard errors leave that out.", "A stack has a gap if r²SCAN gives it over 0.3 eV at its one k-point. The others are averaged in, and the mean is unsound if they are the majority.", "By our own rule, a cell is partly crystallised if its cations' strongest Bragg peak is over half a perfect crystal's. Glassy ones have 0.15 to 0.4 of it, and some lie between.", "The hybrid's gaps of these glasses can miss those of real films by about 2 eV either way. Silica's is 9.9 eV against a measured 8.9 (Afanas'ev and Stesmans, 2000)."], "this_stack": {"electron_barrier_ev": null, "hole_barrier_ev": null, "r2scan_gap_at_one_k_point_ev": 0.025}, "mean_of_all_stacks": {"electron_barrier_ev": null, "hole_barrier_ev": null, "percent_with_a_gap": 40.0}, "partly_crystallised": false, "strongest_bragg_peak_of_the_cations": 0.224, "mean_atom_of_the_channel_faces": {"bonds_to_insulator_anions": 2.062, "bonds_to_insulator_cations": 0.0, "bonds_along_the_face": 0.0, "share_with_under_four_bonds": 0.0}, "largest_force_left_ev_angstrom": 0.805, "quench_ps": 13.8, "structure_from_learned_potential": {"lattice_angstrom": [[10.88, 0.0, 0.0], [0.0, 10.88, 0.0], [0.0, 0.0, 37.825]], "sites_fractional": [["Si", 0.0274, 0.004, 0.3563], ["Si", 0.2202, 0.2197, 0.36], ["Si", 0.9419, 0.4698, 0.3641], ["Si", 0.2438, 0.7623, 0.3597], ["Si", 0.5484, 0.0464, 0.3626], ["Si", 0.7512, 0.2537, 0.3521], ["Si", 0.513, 0.522, 0.3608], ["Si", 0.7267, 0.7208, 0.3594], ["Si", 0.1116, 0.3756, 0.329], ["Si", 0.3814, 0.1273, 0.3263], ["Si", 0.134, 0.877, 0.3183], ["Si", 0.3688, 0.6276, 0.3257], ["Si", 0.617, 0.3816, 0.3219], ["Si", 0.8808, 0.1185, 0.3226], ["Si", 0.6284, 0.881, 0.3269], ["Si", 0.8666, 0.617, 0.3223], ["Si", 0.0015, 0.2514, 0.2881], ["Si", 0.2603, 0.0061, 0.2867], ["Si", 0.998, 0.7468, 0.2878], ["Si", 0.2442, 0.4975, 0.2905], ["Si", 0.4964, 0.2511, 0.2875], ["Si", 0.751, 0.9966, 0.2878], ["Si", 0.4987, 0.7538, 0.2898], ["Si", 0.7458, 0.4983, 0.2857], ["Si", 0.125, 0.125, 0.2517], ["Si", 0.375, 0.375, 0.2517], ["Si", 0.125, 0.625, 0.2517], ["Si", 0.375, 0.875, 0.2517], ["Si", 0.625, 0.125, 0.2517], ["Si", 0.875, 0.375, 0.2517], ["Si", 0.625, 0.625, 0.2517], ["Si", 0.875, 0.875, 0.2517], ["Si", 0.0, 0.0, 0.2157], ["Si", 0.25, 0.25, 0.2157], ["Si", 0.0, 0.5, 0.2157], ["Si", 0.25, 0.75, 0.2157], ["Si", 0.5, 0.0, 0.2157], ["Si", 0.75, 0.25, 0.2157], ["Si", 0.5, 0.5, 0.2157], ["Si", 0.75, 0.75, 0.2157], ["Si", 0.125, 0.375, 0.1798], ["Si", 0.375, 0.125, 0.1798], ["Si", 0.125, 0.875, 0.1798], ["Si", 0.375, 0.625, 0.1798], ["Si", 0.625, 0.375, 0.1798], ["Si", 0.875, 0.125, 0.1798], ["Si", 0.625, 0.875, 0.1798], ["Si", 0.875, 0.625, 0.1798], ["Si", 0.0, 0.25, 0.1438], ["Si", 0.25, 0.0, 0.1438], ["Si", 0.0, 0.75, 0.1438], ["Si", 0.25, 0.5, 0.1438], ["Si", 0.5, 0.25, 0.1438], ["Si", 0.75, 0.0, 0.1438], ["Si", 0.5, 0.75, 0.1438], ["Si", 0.75, 0.5, 0.1438], ["Si", 0.125, 0.125, 0.1079], ["Si", 0.375, 0.375, 0.1079], ["Si", 0.125, 0.625, 0.1079], ["Si", 0.375, 0.875, 0.1079], ["Si", 0.625, 0.125, 0.1079], ["Si", 0.875, 0.375, 0.1079], ["Si", 0.625, 0.625, 0.1079], ["Si", 0.875, 0.875, 0.1079], ["Si", 0.0001, 0.9953, 0.0714], ["Si", 0.2522, 0.2501, 0.0716], ["Si", 0.9995, 0.5008, 0.0721], ["Si", 0.2506, 0.7494, 0.07], ["Si", 0.4949, 0.0007, 0.0726], ["Si", 0.7529, 0.251, 0.0727], ["Si", 0.4973, 0.4993, 0.071], ["Si", 0.7536, 0.7512, 0.0728], ["Si", 0.1157, 0.366, 0.0386], ["Si", 0.3736, 0.1232, 0.0349], ["Si", 0.1185, 0.8678, 0.0334], ["Si", 0.3762, 0.6244, 0.0329], ["Si", 0.6294, 0.3754, 0.037], ["Si", 0.8791, 0.1277, 0.037], ["Si", 0.624, 0.8756, 0.0393], ["Si", 0.8797, 0.6296, 0.0365], ["Si", 0.0178, 0.2324, 0.9994], ["Si", 0.2196, 0.0203, 0.0012], ["Si", 0.0236, 0.7129, 0.9953], ["Si", 0.2648, 0.5516, 0.9828], ["Si", 0.5265, 0.2301, 0.0025], ["Si", 0.7258, 0.0224, 0.0062], ["Si", 0.5318, 0.7331, 0.0014], ["Si", 0.7358, 0.5239, 0.0036], ["O", 0.9283, 0.3425, 0.6207], ["O", 0.1228, 0.1105, 0.3702], ["O", 0.4196, 0.5622, 0.818], ["O", 0.4946, 0.7875, 0.963], ["O", 0.4955, 0.245, 0.4404], ["O", 0.2421, 0.5843, 0.6918], ["Nb", 0.3025, 0.9318, 0.7501], ["O", 0.0235, 0.1036, 0.5964], ["O", 0.2642, 0.4053, 0.9743], ["O", 0.9569, 0.2857, 0.9638], ["O", 0.4796, 0.2911, 0.9661], ["O", 0.6626, 0.0962, 0.7233], ["O", 0.2878, 0.3848, 0.4663], ["O", 0.6866, 0.8206, 0.9006], ["O", 0.5185, 0.9757, 0.4686], ["O", 0.1391, 0.6592, 0.8015], ["O", 0.9594, 0.3048, 0.8934], ["O", 0.1017, 0.081, 0.9078], ["O", 0.6523, 0.1557, 0.3709], ["Ti", 0.5741, 0.6224, 0.8125], ["O", 0.0856, 0.9737, 0.5188], ["Nb", 0.6625, 0.5092, 0.6791], ["O", 0.6314, 0.6243, 0.9928], ["O", 0.6461, 0.0919, 0.9031], ["O", 0.5027, 0.7392, 0.4349], ["O", 0.5562, 0.5936, 0.9109], ["O", 0.7714, 0.9532, 0.9702], ["O", 0.3187, 0.7953, 0.8182], ["O", 0.6517, 0.521, 0.8442], ["O", 0.6202, 0.6218, 0.3703], ["Nb", 0.3424, 0.3151, 0.9341], ["O", 0.5088, 0.117, 0.578], ["Nb", 0.2714, 0.629, 0.8366], ["O", 0.4376, 0.3894, 0.9005], ["Ti", 0.3766, 0.3542, 0.4259], ["Nb", 0.7502, 0.7964, 0.8516], ["O", 0.6318, 0.1015, 0.6428], ["Nb", 0.3635, 0.6043, 0.7196], ["O", 0.6856, 0.3596, 0.569], ["O", 0.1099, 0.3903, 0.7664], ["Nb", 0.4994, 0.1357, 0.4789], ["Nb", 0.7101, 0.1662, 0.6819], ["O", 0.1424, 0.6046, 0.8759], ["O", 0.6927, 0.3377, 0.6857], ["Nb", 0.647, 0.1353, 0.8489], ["O", 0.3383, 0.1456, 0.4951], ["Ti", 0.179, 0.0873, 0.8243], ["O", 0.6432, 0.133, 0.7974], ["Nb", 0.2412, 0.9928, 0.9148], ["O", 0.9269, 0.5852, 0.7631], ["O", 0.3465, 0.4808, 0.7534], ["O", 0.9874, 0.9035, 0.3862], ["Nb", 0.4226, 0.8724, 0.4304], ["O", 0.733, 0.3853, 0.9098], ["O", 0.3211, 0.6176, 0.9471], ["O", 0.5059, 0.9961, 0.4003], ["Nb", 0.5328, 0.1115, 0.7603], ["O", 0.4745, 0.3178, 0.6086], ["O", 0.4116, 0.0413, 0.7201], ["O", 0.9787, 0.74, 0.9544], ["O", 0.8742, 0.1339, 0.67], ["O", 0.1376, 0.1956, 0.6609], ["Nb", 0.0887, 0.4145, 0.8725], ["O", 0.908, 0.7474, 0.8742], ["Nb", 0.4685, 0.162, 0.6291], ["O", 0.7638, 0.5925, 0.7073], ["Ti", 0.2719, 0.296, 0.5079], ["Nb", 0.2853, 0.116, 0.6865], ["O", 0.2685, 0.2102, 0.7997], ["O", 0.258, 0.9564, 0.9638], ["O", 0.4577, 0.2585, 0.7586], ["Ti", 0.0321, 0.1183, 0.5433], ["O", 0.9608, 0.4705, 0.8345], ["O", 0.6003, 0.625, 0.7644], ["Nb", 0.775, 0.6769, 0.7567], ["O", 0.3996, 0.8875, 0.9051], ["O", 0.877, 0.5481, 0.5701], ["O", 0.1995, 0.3698, 0.907], ["O", 0.4408, 0.2156, 0.6764], ["Nb", 0.7384, 0.9686, 0.9212], ["O", 0.4406, 0.98, 0.7805], ["Nb", 0.8059, 0.4433, 0.5961], ["O", 0.5969, 0.202, 0.5146], ["O", 0.1994, 0.4563, 0.8306], ["O", 0.2762, 0.2727, 0.397], ["O", 0.8094, 0.4828, 0.9685], ["O", 0.5057, 0.5655, 0.6881], ["O", 0.0244, 0.0301, 0.8359], ["O", 0.8046, 0.7522, 0.3953], ["O", 0.4532, 0.4644, 0.3968], ["Nb", 0.6002, 0.4428, 0.886], ["O", 0.2065, 0.9786, 0.7072], ["Nb", 0.9774, 0.7371, 0.4056], ["O", 0.9565, 0.5556, 0.3995], ["O", 0.3979, 0.3466, 0.5381], ["Nb", 0.9719, 0.1357, 0.8726], ["O", 0.1878, 0.9868, 0.7823], ["O", 0.2408, 0.2388, 0.7219], ["O", 0.8873, 0.0055, 0.9031], ["Nb", 0.5349, 0.2724, 0.5594], ["O", 0.2723, 0.0035, 0.8577], ["O", 0.3653, 0.6969, 0.8757], ["O", 0.5802, 0.2855, 0.8564], ["O", 0.1345, 0.2547, 0.5294], ["O", 0.5655, 0.7696, 0.8394], ["O", 0.7576, 0.9494, 0.8392], ["Nb", 0.0315, 0.706, 0.906], ["Nb", 0.9957, 0.1911, 0.636], ["O", 0.335, 0.7649, 0.7398], ["O", 0.329, 0.1497, 0.9231], ["Nb", 0.4132, 0.8754, 0.8539], ["Ti", 0.8872, 0.3995, 0.9333], ["O", 0.7139, 0.5323, 0.6321], ["O", 0.8442, 0.3547, 0.3727], ["O", 0.7624, 0.6978, 0.8093], ["O", 0.3248, 0.8387, 0.3877], ["O", 0.6271, 0.1242, 0.9915], ["O", 0.1236, 0.1305, 0.9898], ["O", 0.1258, 0.6029, 0.9893], ["O", 0.0154, 0.7824, 0.4513], ["O", 0.5176, 0.0097, 0.8484], ["O", 0.9881, 0.5188, 0.9138], ["O", 0.793, 0.825, 0.7427], ["Nb", 0.0431, 0.5185, 0.7947], ["Nb", 0.1169, 0.9225, 0.4722], ["O", 0.0921, 0.0511, 0.4475], ["O", 0.1078, 0.2338, 0.8498], ["O", 0.3272, 0.0664, 0.6373], ["O", 0.8917, 0.152, 0.5329], ["O", 0.281, 0.874, 0.4627], ["Ti", 0.4375, 0.7046, 0.9233], ["Nb", 0.2719, 0.321, 0.763], ["O", 0.1433, 0.8327, 0.9052], ["O", 0.8155, 0.1756, 0.8533], ["O", 0.1291, 0.7007, 0.3816]]}, "structure_after_r2scan": {"lattice_angstrom": [[10.88, 0.0, 0.0], [0.0, 10.88, 0.0], [0.0, 0.0, 37.825]], "sites_fractional": [["Si", 0.0315, 0.0048, 0.3559], ["Si", 0.2266, 0.2183, 0.3609], ["Si", 0.9432, 0.4688, 0.3637], ["Si", 0.2445, 0.7611, 0.3583], ["Si", 0.5514, 0.0467, 0.3623], ["Si", 0.7536, 0.2536, 0.3519], ["Si", 0.5194, 0.5187, 0.3599], ["Si", 0.7291, 0.7202, 0.3587], ["Si", 0.1148, 0.3742, 0.3301], ["Si", 0.3842, 0.1271, 0.3264], ["Si", 0.1352, 0.8774, 0.3176], ["Si", 0.3711, 0.6248, 0.3262], ["Si", 0.6206, 0.3801, 0.3211], ["Si", 0.883, 0.118, 0.3229], ["Si", 0.6303, 0.881, 0.327], ["Si", 0.8693, 0.6166, 0.322], ["Si", 0.003, 0.2515, 0.2885], ["Si", 0.2616, 0.0071, 0.2864], ["Si", 0.9989, 0.7472, 0.2874], ["Si", 0.2449, 0.4967, 0.2905], ["Si", 0.4973, 0.2511, 0.2872], ["Si", 0.7524, 0.9973, 0.2878], ["Si", 0.4993, 0.7534, 0.2899], ["Si", 0.7472, 0.4991, 0.2853], ["Si", 0.125, 0.125, 0.2517], ["Si", 0.375, 0.375, 0.2517], ["Si", 0.125, 0.625, 0.2517], ["Si", 0.375, 0.875, 0.2517], ["Si", 0.625, 0.125, 0.2517], ["Si", 0.875, 0.375, 0.2517], ["Si", 0.625, 0.625, 0.2517], ["Si", 0.875, 0.875, 0.2517], ["Si", 0.0, 0.0, 0.2157], ["Si", 0.25, 0.25, 0.2157], ["Si", 0.0, 0.5, 0.2157], ["Si", 0.25, 0.75, 0.2157], ["Si", 0.5, 0.0, 0.2157], ["Si", 0.75, 0.25, 0.2157], ["Si", 0.5, 0.5, 0.2157], ["Si", 0.75, 0.75, 0.2157], ["Si", 0.125, 0.375, 0.1798], ["Si", 0.375, 0.125, 0.1798], ["Si", 0.125, 0.875, 0.1798], ["Si", 0.375, 0.625, 0.1798], ["Si", 0.625, 0.375, 0.1798], ["Si", 0.875, 0.125, 0.1798], ["Si", 0.625, 0.875, 0.1798], ["Si", 0.875, 0.625, 0.1798], ["Si", 0.0, 0.25, 0.1438], ["Si", 0.25, 0.0, 0.1438], ["Si", 0.0, 0.75, 0.1438], ["Si", 0.25, 0.5, 0.1438], ["Si", 0.5, 0.25, 0.1438], ["Si", 0.75, 0.0, 0.1438], ["Si", 0.5, 0.75, 0.1438], ["Si", 0.75, 0.5, 0.1438], ["Si", 0.125, 0.125, 0.1079], ["Si", 0.375, 0.375, 0.1079], ["Si", 0.125, 0.625, 0.1079], ["Si", 0.375, 0.875, 0.1079], ["Si", 0.625, 0.125, 0.1079], ["Si", 0.875, 0.375, 0.1079], ["Si", 0.625, 0.625, 0.1079], ["Si", 0.875, 0.875, 0.1079], ["Si", 0.9986, 0.9963, 0.0711], ["Si", 0.2515, 0.2502, 0.0717], ["Si", 0.9989, 0.5024, 0.0722], ["Si", 0.2494, 0.75, 0.0699], ["Si", 0.4951, 0.0006, 0.0721], ["Si", 0.7525, 0.2509, 0.0724], ["Si", 0.4971, 0.5003, 0.0711], ["Si", 0.7526, 0.7528, 0.0723], ["Si", 0.1163, 0.3688, 0.0387], ["Si", 0.3721, 0.1238, 0.0345], ["Si", 0.1178, 0.8695, 0.0329], ["Si", 0.3752, 0.6252, 0.0331], ["Si", 0.6285, 0.3766, 0.0372], ["Si", 0.8763, 0.127, 0.0361], ["Si", 0.624, 0.877, 0.0378], ["Si", 0.879, 0.6304, 0.036], ["Si", 0.0168, 0.2346, 0.0], ["Si", 0.2175, 0.0226, 0.0005], ["Si", 0.0231, 0.7151, 0.9953], ["Si", 0.2646, 0.5511, 0.9834], ["Si", 0.5234, 0.2338, 0.003], ["Si", 0.7233, 0.0249, 0.0042], ["Si", 0.5294, 0.733, 0.0009], ["Si", 0.7333, 0.5249, 0.0036], ["O", 0.9112, 0.3626, 0.6151], ["O", 0.1276, 0.1098, 0.3706], ["O", 0.4123, 0.5653, 0.818], ["O", 0.4927, 0.7871, 0.962], ["O", 0.5196, 0.2373, 0.4434], ["O", 0.2278, 0.5971, 0.6878], ["Nb", 0.2983, 0.9418, 0.7457], ["O", 0.003, 0.1353, 0.5811], ["O", 0.2587, 0.4049, 0.9742], ["O", 0.9566, 0.2889, 0.964], ["O", 0.4764, 0.2962, 0.9665], ["O", 0.6406, 0.1176, 0.7106], ["O", 0.3198, 0.3879, 0.4669], ["O", 0.6806, 0.83, 0.8964], ["O", 0.5223, 0.9668, 0.4692], ["O", 0.1341, 0.6649, 0.802], ["O", 0.9553, 0.305, 0.8928], ["O", 0.0977, 0.0828, 0.9054], ["O", 0.6537, 0.1573, 0.371], ["Ti", 0.5675, 0.6234, 0.8117], ["O", 0.0895, 0.9745, 0.5157], ["Nb", 0.643, 0.4991, 0.6753], ["O", 0.6283, 0.6238, 0.992], ["O", 0.6423, 0.098, 0.8969], ["O", 0.502, 0.7348, 0.4315], ["O", 0.5546, 0.5915, 0.9094], ["O", 0.7636, 0.9629, 0.9665], ["O", 0.3172, 0.8019, 0.8187], ["O", 0.6492, 0.5242, 0.8433], ["O", 0.625, 0.6192, 0.37], ["Nb", 0.3408, 0.3175, 0.9344], ["O", 0.4128, 0.1198, 0.5751], ["Nb", 0.2658, 0.6339, 0.8369], ["O", 0.4386, 0.3831, 0.8994], ["Ti", 0.3984, 0.3434, 0.4259], ["Nb", 0.7486, 0.7997, 0.848], ["O", 0.5551, 0.015, 0.6473], ["Nb", 0.3498, 0.6126, 0.7155], ["O", 0.6665, 0.373, 0.567], ["O", 0.1049, 0.3938, 0.7673], ["Nb", 0.5159, 0.1243, 0.4809], ["Nb", 0.6522, 0.1507, 0.6612], ["O", 0.1371, 0.6106, 0.8764], ["O", 0.6396, 0.3304, 0.6745], ["Nb", 0.6443, 0.1407, 0.8405], ["O", 0.354, 0.1481, 0.4947], ["Ti", 0.1846, 0.0991, 0.8229], ["O", 0.6312, 0.1492, 0.7898], ["Nb", 0.2366, 0.9956, 0.9135], ["O", 0.9207, 0.5829, 0.7637], ["O", 0.3299, 0.4885, 0.7491], ["O", 0.9905, 0.9049, 0.3858], ["Nb", 0.4239, 0.8698, 0.4278], ["O", 0.7289, 0.3839, 0.909], ["O", 0.325, 0.6119, 0.947], ["O", 0.5097, 0.9979, 0.4006], ["Nb", 0.5287, 0.1235, 0.7495], ["O", 0.571, 0.2208, 0.614], ["O", 0.3806, 0.0631, 0.7138], ["O", 0.9756, 0.7432, 0.9543], ["O", 0.8111, 0.1301, 0.6404], ["O", 0.0829, 0.1712, 0.6559], ["Nb", 0.0851, 0.4193, 0.8729], ["O", 0.9042, 0.753, 0.8735], ["Nb", 0.4175, 0.0987, 0.6247], ["O", 0.7489, 0.5513, 0.7092], ["Ti", 0.2939, 0.3015, 0.5077], ["Nb", 0.2305, 0.1081, 0.6809], ["O", 0.2685, 0.2215, 0.7968], ["O", 0.2527, 0.9591, 0.9625], ["O", 0.4457, 0.2688, 0.7498], ["Ti", 0.0316, 0.1324, 0.5289], ["O", 0.9574, 0.4744, 0.8349], ["O", 0.5907, 0.6174, 0.7641], ["Nb", 0.7642, 0.6594, 0.7532], ["O", 0.3985, 0.8953, 0.9036], ["O", 0.8527, 0.5666, 0.5647], ["O", 0.1988, 0.3785, 0.9064], ["O", 0.3464, 0.2198, 0.653], ["Nb", 0.7307, 0.978, 0.9173], ["O", 0.4552, 0.9814, 0.7694], ["Nb", 0.7848, 0.464, 0.5923], ["O", 0.6007, 0.1666, 0.5241], ["O", 0.196, 0.4635, 0.8316], ["O", 0.2902, 0.2636, 0.3984], ["O", 0.8042, 0.4824, 0.968], ["O", 0.4925, 0.5701, 0.6859], ["O", 0.0278, 0.0411, 0.8325], ["O", 0.8057, 0.7539, 0.3946], ["O", 0.4674, 0.4551, 0.3965], ["Nb", 0.598, 0.4404, 0.8844], ["O", 0.1719, 0.979, 0.7107], ["Nb", 0.979, 0.7366, 0.4041], ["O", 0.9581, 0.5544, 0.3991], ["O", 0.408, 0.3464, 0.5435], ["Nb", 0.9677, 0.1411, 0.8691], ["O", 0.2038, 0.9939, 0.7835], ["O", 0.2142, 0.2418, 0.7182], ["O", 0.8811, 0.0138, 0.8991], ["Nb", 0.5341, 0.2511, 0.5632], ["O", 0.2729, 0.0125, 0.8572], ["O", 0.3605, 0.7007, 0.8759], ["O", 0.5796, 0.2891, 0.8518], ["O", 0.1437, 0.268, 0.5209], ["O", 0.5617, 0.7723, 0.8379], ["O", 0.7536, 0.9513, 0.8337], ["Nb", 0.0253, 0.7108, 0.9058], ["Nb", 0.9583, 0.1975, 0.623], ["O", 0.3329, 0.7739, 0.7357], ["O", 0.3215, 0.1538, 0.9239], ["Nb", 0.4135, 0.8817, 0.8529], ["Ti", 0.884, 0.4, 0.9334], ["O", 0.6988, 0.5488, 0.6305], ["O", 0.8451, 0.3544, 0.3727], ["O", 0.7558, 0.7001, 0.8064], ["O", 0.3245, 0.8421, 0.3859], ["O", 0.6242, 0.1293, 0.9912], ["O", 0.1221, 0.1332, 0.9893], ["O", 0.1263, 0.6073, 0.9879], ["O", 0.019, 0.7839, 0.4498], ["O", 0.5143, 0.0152, 0.8416], ["O", 0.981, 0.522, 0.9134], ["O", 0.7769, 0.8016, 0.7347], ["Nb", 0.0401, 0.5214, 0.7949], ["Nb", 0.1214, 0.921, 0.4693], ["O", 0.0974, 0.0507, 0.4448], ["O", 0.107, 0.2435, 0.849], ["O", 0.2891, 0.9981, 0.6442], ["O", 0.8977, 0.1587, 0.5112], ["O", 0.2862, 0.874, 0.4613], ["Ti", 0.4368, 0.7021, 0.9226], ["Nb", 0.2653, 0.323, 0.7574], ["O", 0.1394, 0.8364, 0.905], ["O", 0.8142, 0.1781, 0.8474], ["O", 0.1317, 0.6983, 0.3806]]}, "definitions": "The barrier for holes is the channel's valence edge less the insulator's, and that for electrons is the insulator's conduction edge less the channel's. By our own rule, the glass's valence edge passes over one filled level for every 20 anions, which in oxides usually puts it 0.2 to 0.7 eV under the highest, and with nitrogen can put it further. Its conduction edge passes over up to as many empty levels that are spread over fewer than ten atoms.", "notes_on_the_results": {"why_null": "Most of this design's stacks have no gap, so charge can cross their interfaces and pin the line-up. The mean barriers are left null, as are those of each stack with no gap."}, "run_times": ["r²SCAN and HSE06 on the channel's crystal in our DFT code (8 atoms): 26 s on 16 vCPUs (Intel Xeon).", "melt, quench and vibrations of the glass with PET-MAD, 6 runs (102 atoms): 1,759 to 2,333 s each on 4 vCPUs (AMD EPYC).", "r²SCAN relaxation of the glass in our DFT code, 6 runs (102 atoms): 398 to 823 s each on 16 vCPUs (AMD EPYC).", "levels of the glass in our DFT code, once with HSE06 and twice with dielectric-dependent PBE0, 6 runs (102 atoms): 441 to 710 s each on 16 vCPUs (AMD EPYC).", "melt and quench of the insulator on the channel with PET-MAD, 10 runs (223 atoms): 763 to 1,751 s each on 16 vCPUs (AMD EPYC, Intel Xeon).", "r²SCAN relaxation of the stack in our DFT code, 10 runs (223 atoms): 182 to 575 s each on 16 vCPUs (AMD EPYC, Intel Xeon)."]}